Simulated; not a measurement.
{"formula": "Ga0.75Al1.25O3", "space_group": "R-3c", "property": "random alloy", "of": {"alloy": "(Ga1-xAlx)2O3", "x": 0.625}, "method": {"name": "r²SCAN on a special quasirandom cell of 120 atoms, at 0 K and without the entropy of mixing; the gap is HSE06's without spin–orbit coupling, self-consistent on one k-point, plus what a dense mesh adds in the end members, and with degenerate band edges averaged", "program": "The DFT code, and icet 4.0 for the arrangement", "known_error": "In our tests on 19 crystals other than halides to which it gave over 6 eV, HSE06 missed the measured gap, mostly an edge of absorption, by 0.65 eV on average, and was usually too narrow; in 15 alloys, mostly of tetrahedral semiconductors, its bowing was 0.2 eV off on average."}, "notes": ["The distances are means over each shared site's 6 nearest atoms.", "The formation energy is relative to fcc Al, α-Ga and O₂ molecules.", "Our list of phases has no other structure of this formula, so none was compared.", "Coordinates of k are in the reciprocal axes of the conventional cell."], "structure": {"cell": {"a": 4.845, "c": 13.168}, "sites": [[{"Ga": 0.375, "Al": 0.625}, "12c", 0, 0, 0.1466], ["O", "18e", 0.3053, 0, 0.25]], "relaxed_in": "r²SCAN", "starting_structure": "one between the relaxed Ga2O3 and Al2O3, both begun in the structure of Ga2O3, which is a measured one from the Crystallography Open Database"}, "values": {"band_gap_eV": 6.35, "band_gap_with_spin_orbit_eV": 6.35, "gap_type": "indirect", "valence_top_at": "near k = (0.17, 0.17, 0)", "conduction_bottom_at": "Γ", "least_direct_gap_eV": 6.48, "bowing_at_this_x_eV": 2.19, "end_members_gaps_in_this_structure_eV": {"Ga2O3": 4.63, "Al2O3": 8.1}, "mixing_energy_meV_per_atom": 10.9, "interaction_parameter_eV_per_shared_site": 0.116, "formation_energy_eV_per_atom": -2.833, "density_g_per_cm3": 4.99, "volume_Å3_per_atom": 8.92, "volume_above_vegards_law_percent": 0.1, "mean_nearest_neighbour_distances_Å": {"Ga–O": 1.99, "Al–O": 1.92}}, "ground_state": {"method": "r²SCAN", "program": "dft", "energy_above_hull_meV_per_atom": 18}, "notes_on_the_results": {"notes": ["The bowing is of the gap from near k = (0.17, 0.17, 0) to Γ, which is 4.63 eV in Ga2O3 and 8.20 in Al2O3.", "Among measured and predicted phases the hull is of Al2O3 (R-3c) and Ga2O3 (C2/m), and lies 7 meV per atom below the end members in this structure, from which the mixing energy is taken.", "The structure is the supercell's average, in Ga2O3's symmetry, and the atoms lie up to 0.08 Å from its sites. A learned potential took the relaxation's first steps, and DFT finished it."]}, "run_times": {"this_property": ["r²SCAN single point, 6 runs (10 atoms): from 5 s (100 k-points, spin-polarised) to 9 s (98 k-points, spin-polarised) on 4 vCPUs, summing to 39 s.", "r²SCAN relaxation, 2 runs (10 atoms): 10 s (100 k-points, 5 steps) and 22 s (98 k-points, 4 steps) on 4 vCPUs (Intel Xeon).", "r²SCAN relaxation (120 atoms, 2×2×2 k-mesh, 4 steps): 5.2 min on 16 vCPUs (Intel Xeon).", "r²SCAN single point with band energies, 6 runs (10 atoms): from 2 s (12 k-points, bands at 3 k-points) to 9 s (98 k-points, bands at 91 k-points) on 4 vCPUs, summing to 27 s.", "r²SCAN single point with band energies (120 atoms, 1 k-point, bands at 7 k-points): 57 s on 16 vCPUs (AMD EPYC).", "The learned potential PET-MAD, first guess at the structure, which DFT may not use (10 atoms): 11 s on 4 vCPUs (Intel Xeon).", "The learned potential PET-MAD, relaxations of the shaken end members, with the choice of their supercell (120 atoms): 33 s on 4 vCPUs (Intel Xeon).", "HSE06 single point with band energies, 4 runs (10 atoms, bands at 3 k-points): from 12 s (4×4×4 k-mesh) to 17 s (12 k-points) on 16 vCPUs, summing to 54 s.", "icet and the learned potential PET-MAD, search for a special quasirandom structure, and its relaxation to start DFT from (120 atoms): 55 s on 4 vCPUs (AMD EPYC).", "r²SCAN+SOC single point with band energies, 2 runs (10 atoms, 12 k-points, bands at 3 k-points): 7 to 16 s each on 4 vCPUs (AMD EPYC).", "HSE06 single point with unfolded bands (120 atoms, 1 k-point, bands at 3 k-points): 18 min on 16 vCPUs (Intel Xeon).", "Together these used 7.0 vCPU-hours.", "Its runs, timed or not, include those on its pure end members."]}}